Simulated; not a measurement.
{"formula": "AlICl6", "space_group": "P2_1", "property": "point defect", "of": {"defect": "O on Cl's site", "site": ["Cl", "2a", 0.1932, 0.8138, 0.9521]}, "method": {"name": "r²SCAN+rVV10 supercell at one k-point, searched from several starting structures in PBEsol, corrected for its size, and set against HSE06's band edges", "program": "VASP 6.6.1, with our DFT code for the band edges and the permittivity, and pydefect 0.10.1 for the correction", "known_error": "Twenty-four acceptors' levels were 0.26 eV from measured ones on average, and mostly too deep, and localised holes were up to 0.8 eV too deep; formation energies were 0.5 eV off for Schottky and Frenkel pairs, nearly all in halides, and a like calculation of neutral oxygen vacancies was 0.8 eV off."}, "notes": ["The remaining notes are on the crystal's structure and ground state.", "The gap of a halide in r²SCAN+rVV10 is typically 25 to 35% too narrow, by our tests.", "With spin–orbit coupling a gap in r²SCAN+rVV10 is usually too narrow, so it needn't be nearer the real one than the gap without."], "caution": "Some of these results are doubtful; see the notes after them.", "structure": {"cell": {"a": 6.052, "b": 10.849, "c": 6.981, "beta": 97.88}, "sites": [["Al", "2a", 0.0867, 0, 0.0215], ["I", "2a", 0.4856, 0.3422, 0.3062], ["Cl", "2a", 0.1888, 0.1272, 0.8224], ["Cl", "2a", 0.1932, 0.8138, 0.9521], ["Cl", "2a", 0.1998, 0.04, 0.315], ["Cl", "2a", 0.2005, 0.3868, 0.4915], ["Cl", "2a", 0.2778, 0.4924, 0.0007], ["Cl", "2a", 0.3053, 0.714, 0.4681]], "relaxed_in": "r²SCAN+rVV10", "starting_structure": "a measured one from the Crystallography Open Database"}, "values": {"host_band_gap_eV": 3.42, "stable_charges": [1, 0, -1], "transition_levels": [{"charges": "+1/0", "above_valence_band_eV": null, "below_conduction_band_eV": null}, {"charges": "0/-1", "above_valence_band_eV": 2.14, "below_conduction_band_eV": 1.28, "kind": "hole localised at the defect"}], "formation_energy_with_fermi_level_at_valence_band_top_eV": {"+1": 0.92, "0": 1.1, "-1": 3.24}, "formation_energy_with_fermi_level_in_mid_gap_eV": 1.1, "growth_for_these_energies": {"chemical_potentials_from_elements_at_0_K_eV": {"O": -1.1, "Cl": -0.12}, "in_equilibrium_with": ["the phases into which the crystal would decompose, in its place", "I₂ gas at 1000 K and 1 bar", "O₂ gas at 1000 K and 1 bar", "solid AlCl₃ from the Materials Project"]}, "unpaired_electrons": {"+1": 0, "0": 1, "-1": 0}, "capture_of_a_carrier": {"charge_before": 0, "captures": "electron", "zero_phonon_line_eV": 1.28, "relaxation_energy_eV": 0.84, "mean_phonon_energy_meV": 47, "huang_rhys_factor": null, "classical_barrier_to_nonradiative_capture_eV": 0.06, "emission_peak_if_radiative_eV": null, "emission_width_at_300_K_eV": null}}, "ground_state": {"method": "r²SCAN+rVV10", "program": "our DFT code", "energy_above_hull_meV_per_atom": 9, "magnetic_order": "none"}, "notes_on_the_results": {"notes": ["Charges from +1 to −1 were calculated, in a supercell of 48 atoms whose images lie 9.8 Å apart. There, at one k-point, VASP relaxed ten defect structures with PBEsol, and then, with r²SCAN+rVV10, the best at each charge that the defect held. A relaxation stops, often at its first step in the second functional, once it is predicted to gain under 4 meV more in the first or 8 meV in the second, and that gain is counted. One that runs out of steps may have up to 50 meV left. The size correction (after Kumagai and Oba) uses a static permittivity of 4.1 to 7.1 by axis. Of three sites it is on the one that is lowest at a charge of −1, by 0.66 and 0.68 eV in PBEsol. Its other charges were started only there, and on another site its levels may differ. Of the six sites that Cl has, only three were calculated.", "Aligned by the mean electrostatic potential, HSE06's valence-band top lies 0.61 eV below r²SCAN+rVV10's, and its conduction-band bottom 0.29 eV above r²SCAN+rVV10's, whose gap is 2.52 eV with the supercell's settings. These values leave out spin–orbit coupling, which narrows the ground state's gap by 0.12 eV. Unless it is said below, a deep level stays put while those edges move, so its depth changes by that edge's shift.", "The level (+1/0) isn't settled, since if the localised hole comes out too deep, it comes out too near the valence band. The crossing (+1/−1) doesn't depend on that, and lies 1.16 eV above the valence-band top. At the level (0/−1) the hole is localised on and around one I (one with 3 Cl and 1 O neighbours). Its energy is taken from the orbital that it empties, in the distorted cell with that orbital filled, since r²SCAN would spread it out, and moves with the valence-band top from r²SCAN to HSE06.", "At a charge of −1, it has 1 Al at 1.74 Å and 1 I at 1.96 Å, where Cl had 1 Al at 2.19 Å and 1 I at 2.84 Å, and lies 0.5 Å off the site, and one Cl atom has moved 0.9 Å off its site. At a charge of +1, it has 1 I at 1.81 Å and 1 Al at 1.83 Å, where Cl had 1 Al at 2.19 Å and 1 I at 2.84 Å, and lies 0.7 Å off the site, and one Cl atom has moved 1.4 Å towards the defect's site. At a charge of 0 the defect has the localised hole. 38% of its orbital is on one I, with 35% in all on two Cl and 22% on one O nearby. The I's bond to O, of 1.96 Å, shortens by 0.04 Å, and its 3 bonds to Cl, of 2.35 to 2.91 Å, shorten by between 0.03 and 0.20 Å. At one O, the angle between its two bonds opens from 122° to 131°. Farther out, one Cl at 4.07 Å moves most, by 0.87 Å outwards.", "By these energies the crystal can't form from Cl₂ and I₂ at 1000 K and 1 bar (−1.20 eV for Cl and −1.06 eV for I), so, of the growths that its competing phases allow, the one that needs the least of those gases is taken, whether or not it is the best. These energies put the crystal 9 meV per atom above its competing phases, which is within the functional's error, so the chemical potentials are those at which those phases coexist.", "At a charge of 0 the defect can capture an electron from the conduction-band bottom, which frees 1.28 eV. The atoms then move, by 8.3 amu^½ Å in mass-weighted distance, and give 0.84 eV to phonons, so the emission peaks at 0.44 eV. Of that relaxation, 0.32 eV is the correction for the cell's size, mostly for the ions' polarisation beyond it. The motion and its forces are only those within the cell. By the forces that set off that motion, the phonons' mean energy is 47 meV, and so the Huang–Rhys factor is 18. That makes the band 0.47 eV wide at half its height in the cold, and 0.55 eV at 300 K. The two states' parabolas cross 0.06 eV up, which is the classical barrier to capture without light. Any error in HSE06's gap passes into these energies. Stiff modes rule the phonons' mean energy, and far softer ones the atoms' motion, so that Huang–Rhys factor can't be trusted. The electron is taken from its band's edge, though by this method it first traps itself in this crystal, by 1.33 eV, which would lower the zero-phonon line by as much. By these energies so much of what the capture frees goes to phonons that it would hardly give light, so its peak and width are only for information. In our tests in GaN, this method's emission peaks were 0.15 to 0.9 eV too low.", "By this method a hole also traps itself in the perfect crystal, by perhaps 0.22 eV, so no more than the rest of its depth binds it to the defect.", "These numbers aren't settled, and are only for information. Counted from the valence-band top, the runs put the level (+1/0) at 0.18 eV.", "With the Fermi level less than 0.18 eV below the conduction-band bottom its energy is below zero, so it would form until it had pushed the Fermi level back.", "By this method, the last electron at a charge of −1 is bound hardly more deeply, if at all, than one that traps itself in the perfect crystal, which gains 1.33 eV with its self-interaction avoided. So it may belong or pass to the host, and that charge may not be stable. Only the nearest neighbours are listed, so longer bonds may be left out. HSE06 often makes so wide a gap too narrow, by a few tenths of an eV or, in the widest, by over 2 eV, so levels may lie further from one edge or both than is given, and one just inside the true gap may be missed. The edges' error also passes into the formation energies of charged states, and of those with a shallow or localised carrier."]}, "run_times": {"this_property": ["Our DFT code, r²SCAN single point (16 atoms, 24 k-points): 13 s on 4 vCPUs (Intel Xeon).", "Our DFT code, r²SCAN single point (16 atoms, 90 k-points): 26 s on 16 vCPUs (Intel Xeon).", "Our DFT code, r²SCAN single point with band energies (16 atoms, 24 k-points, bands at 79 k-points): 21 s on 16 vCPUs (Intel Xeon).", "Our DFT code, r²SCAN single point with band energies, 2 runs (16 atoms): 25 s (48 k-points, bands at 4 k-points) and 28 s (24 k-points, bands at 15 k-points) on 4 vCPUs (Intel Xeon).", "Our DFT code, HSE06 single point with band energies (16 atoms, 24 k-points, bands at 3 k-points): 2.2 min on 16 vCPUs (Intel Xeon).", "Our DFT code, r²SCAN DFPT Γ-point phonons, permittivity and Born charges with their ground state (16 atoms, 40 k-points, 192-point k-mesh for the field's response in a reduced basis): 22 min on 16 vCPUs (Intel Xeon).", "pydefect, finite-size charge corrections, 14 runs: 2 to 3 s each on 4 vCPUs, summing to 32 s.", "Its runs, timed or not, include those on the perfect crystal, and any on an element, but not those behind its hull of competing phases."]}}